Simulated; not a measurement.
{"property": "adsorption energy", "adsorbate": "HtBu-amd", "adsorbate_name": "N,N'-di-tert-butylacetamidine", "adsorbate_formula": "C10H22N2", "surface": "α-cristobalite SiO₂(101) with 4.9 single silanols per nm²", "definition": "The energy of the slab with one adsorbate, less those of the relaxed clean slab and the free adsorbate, so that a negative one means binding. It has no zero-point, thermal or spin–orbit term.", "method": "Plane-wave PAW DFT, with a dipole correction and Gaussian smearing of 0.01 eV, extrapolated to none. r²SCAN+rVV10 relaxed the slabs at a cutoff of 570 eV with the Γ point. rev-vdW-DF2, RPBE-D3, HSE06-D3 and ωB97M-V are self-consistent single points on those structures, at 510 eV (570 for ωB97M-V). D3 is the dftd3 library's, with zero damping for RPBE and Becke–Johnson damping for HSE06. The free adsorbate is in a box, at Γ, relaxed from a conformer that the learned potential OrbMol chose. The DFT code's cutoffs are the middle of a smooth edge, and its single points have its search for lower electronic states. The slab's runs have no spin, and that with the adsorbate was tested for a magnetic state.", "slab": "The slab was cut from the bulk crystal, with two sheets of tetrahedra. Its lowest layers are held at the bulk's places, and their cut bonds are capped with H. Its top was annealed with the learned potential PET-MAD-S 1.6, and r²SCAN+rVV10 then chose among several forms. Its cell has 64 O, 32 Si and 16 H, and one adsorbate on one side, which is 0.61 per nm².", "search": "The learned potential PET-MAD with D3 and another learned potential proposed poses from 240 starts and 48 further moves. DFT took a few steps in 10 trials, and went on to relax 4. The search was for the whole molecule, and didn't look for its reactions, whose products may lie much lower. Starts were put in contact, so a barrier may lie between the gas and a structure here.", "known_errors": "Against 14 measured energies of small molecules on hydroxylated silica, r²SCAN+rVV10 failed our check. It missed them by 0.51 eV on average (95% of their mean), mostly binding too strongly, and changes between like cases by 0.30 eV (326%). The other methods' errors in the energies were 83% in rev-vdW-DF2, 78% in RPBE-D3, 101% in HSE06-D3 and 93% in ωB97M-V. All but one of those cases set a powder against the best site of a small patch of glass, which has deep hollows and strained Si. They leave out additions across a Si–O bond, by a rule made after the first results. On quartz, the one crystal, r²SCAN+rVV10's error was 5%. In 76 adsorptions of molecules on silicon and, less often, its oxide and nitride, mostly weak ones, the mean differences from our values corrected to CCSD(T) were 8% (0.05 eV) for r²SCAN+rVV10, 10% for rev-vdW-DF2, 12% for ωB97M-V, 15% for RPBE-D3 and 17% for HSE06-D3. In 70 random cases, two searches that were at least as thorough as this one differed by over 0.05 eV in five (by up to 1.2 eV, or about 50%), and in a sixth only one of them found a minimum with the molecule whole. So a lower structure is missed in a few per cent or more. In 25 cases, 1.3 to 2 times the area moved the energy by 0.02 eV on average (1%), and 0.19 at most. In 27 cases on nine crystalline faces, a slab half as thick again moved it by 0.01 eV on average (1%) and 0.08 at most, but on rutile TiO₂(110) the thickness moved it by up to 0.3 eV (12%).", "adsorption_energy_eV": {"r²SCAN+rVV10": -1.22, "rev-vdW-DF2": -1.13, "RPBE-D3": -1.14, "HSE06-D3": -1.23, "ωB97M-V": -1.16}, "agreement": "The 5 functionals agree on the sign. They span 0.10 eV, or 8% of r²SCAN+rVV10's value.", "log10_of_the_desorption_rate_per_s": {"about": "Only an estimate, which takes the binding energy for the barrier. Its prefactor of 1e16 per second is assumed, and could be off by two or three powers of ten. Each 0.1 eV of error in the energy is about another, and r²SCAN+rVV10 mostly binds too strongly, so the true rate is probably higher, and may lie outside the range. A reaction may come first.", "150 °C": {"r²SCAN+rVV10": 1, "range_over_the_functionals": [1, 3]}, "300 °C": {"r²SCAN+rVV10": 5, "range_over_the_functionals": [5, 6]}}, "in_r²SCAN+rVV10": {"geometry": {"about": "A bond here is a distance within 0.4 Å of the sum of two covalent radii, or 0.3 Å with H.", "binding": "No atom of it is within bonding distance of the surface. It accepts 2 hydrogen bonds.", "hydrogen_bonds_ang": [{"surface O–H···N": 1.56}, {"surface O–H···N": 1.75}], "height_of_its_lowest_C_over_the_outermost_O_ang": 1.3, "its_most_changed_bonds_free_and_adsorbed_ang": {"C–N": [[1.47, 1.501], [1.374, 1.401], [1.462, 1.483], [1.278, 1.283]], "C–C": [[1.517, 1.499], [1.536, 1.533], [1.527, 1.53], [1.531, 1.528]], "C–H": [[1.092, 1.08], [1.085, 1.091], [1.088, 1.092], [1.093, 1.09]]}, "largest_move_in_the_slab_but_for_H_ang": {"O": 0.38}, "shortest_distance_to_its_periodic_images_ang": 6.37}, "parts_of_the_energy_eV": {"straining_the_slab": 0.45, "straining_the_adsorbate": 0.23, "between_its_periodic_images_without_the_slab": 0.0, "joining_the_two_in_those_shapes": -1.9}, "rVV10's_term_within_the_whole_eV": -0.49, "bader_charges_e": {"net_on_the_adsorbate's_atoms": 0.17, "at_its_closest_bonds_before_and_after": {"adsorbate N (which had bonds to 2 C)": [-1.27, -1.27], "surface H (which had bonds to 1 O)": [0.62, 0.63], "adsorbate N (which had bonds to 2 C and 1 H)": [-1.2, -1.13]}}, "dipole_of_the_free_adsorbate_debye": 2.19, "shift_of_the_vacuum_level_on_adsorption_eV": -1.03, "other_relaxed_structures": [{"binding": "No atom of it is within bonding distance of the surface. It accepts 1 hydrogen bond.", "energy_from_the_same_zero_eV": -1.19}, {"binding": "No atom of it is within bonding distance of the surface. It donates 1 hydrogen bond and accepts 2 hydrogen bonds.", "energy_from_the_same_zero_eV": -1.14}], "structure": {"about": "In Å, from the slab's nearest atom, with z along the outward normal.", "cell_ang": [[12.857, 0.0, 0.0], [-2.052, 12.692, 0.0], [0.0, 0.0, 32.0]], "adsorbate": ["C 2.25 -0.72 3.03", "C 1.41 -0.10 1.95", "N 0.37 -0.60 1.39", "C -0.27 -1.90 1.71", "C -1.52 -1.98 0.82", "C 0.65 -3.08 1.34", "C -0.74 -1.95 3.16", "N 1.90 1.09 1.41", "C 2.49 2.24 2.17", "C 2.69 3.35 1.13", "C 1.51 2.72 3.24", "C 3.86 1.90 2.77", "H 2.18 -0.15 3.95", "H 3.29 -0.72 2.72", "H 1.94 -1.74 3.23", "H -1.25 -2.04 -0.24", "H -2.15 -1.10 0.96", "H -2.10 -2.87 1.06", "H 1.49 -3.20 2.02", "H 1.05 -2.94 0.34", "H 0.07 -4.00 1.35", "H 0.08 -1.94 3.88", "H -1.31 -2.87 3.32", "H -1.39 -1.11 3.37", "H 1.22 1.45 0.74", "H 1.76 3.59 0.62", "H 3.05 4.25 1.62", "H 3.43 3.06 0.38", "H 1.30 1.93 3.97", "H 0.57 3.03 2.78", "H 1.92 3.57 3.78", "H 3.79 1.28 3.66", "H 4.34 2.84 3.06", "H 4.49 1.41 2.03"], "nearest_atoms_of_the_slab": ["H 0.00 0.00 0.00", "H 3.04 0.57 0.18", "H -0.31 2.46 -0.68", "O -0.09 0.46 -0.93", "O -0.37 3.43 -0.56", "O 3.61 0.24 -0.56", "O -1.67 -0.86 -2.69", "O -0.46 -4.17 -1.81", "O 0.67 -1.80 -2.25", "O 4.95 2.18 -1.83", "Si -0.16 -0.40 -2.30", "H 3.71 -2.00 -0.67", "O 3.83 -2.96 -0.77", "O 1.20 5.28 -1.80", "Si 3.73 1.12 -1.91", "O 2.37 1.95 -2.23", "Si 0.57 -3.34 -2.74", "Si -0.05 4.26 -1.93", "O 2.04 -3.96 -2.56", "O -1.98 -5.91 -0.45", "O -4.14 -0.96 -1.80", "O -3.04 -4.34 -2.24", "Si -1.71 -5.19 -1.89", "Si -3.13 -0.21 -2.81", "Si 3.59 -3.60 -2.25", "O -5.54 -2.61 -0.37", "O 3.70 5.51 -2.53", "H -1.81 -6.86 -0.41"]}}, "orbital_levels_from_the_vacuum_eV": {"about": "A thin slab's edges differ from a thick crystal's, and may be those of either face. An empty level within 1.2 eV of the vacuum is left out.", "r²SCAN+rVV10": {"clean_slab_over_the_whole_zone": {"highest_filled": -8.31, "lowest_empty": -1.59}, "free_adsorbate": {"highest_filled": -5.12}, "with_the_adsorbate_on_the_mesh": {"highest_filled": -6.04, "shares_of_those_on_the_adsorbate": [0.9]}}, "HSE06": {"clean_slab_over_the_whole_zone": {"highest_filled": -9.17, "lowest_empty": -1.4}, "free_adsorbate": {"highest_filled": -5.72}, "with_the_adsorbate_on_the_mesh": {"highest_filled": -6.66, "shares_of_those_on_the_adsorbate": [0.91]}}}, "runs_below": "They are those on the slab with its adsorbate, and any that ran out of memory. The references' had like inputs, and are left out with their warnings. The first steps were stopped after six on purpose, which the DFT code can call a failure.", "run_times": ["relaxations with a learned potential, and not DFT (146 atoms): 53 s on one shared H100.", "search for poses with the learned potential PET-MAD-S 1.6.0 and D3 (146 atoms): 1,803 s on 16 vCPUs (Intel Xeon).", "r²SCAN+rVV10 first steps from several poses in the DFT code, 3 runs (146 atoms): 289 to 563 s each on 8 vCPUs (AMD EPYC).", "r²SCAN+rVV10 relaxation, 4 runs (146 atoms): 238 to 632 s each on 8 vCPUs (AMD EPYC).", "run in the DFT code that needed more memory, 3 runs: 89 to 145 s each on 8 vCPUs (AMD EPYC).", "r²SCAN+rVV10 single point, 3 runs (146 atoms): 76 to 189 s each on 16 vCPUs (AMD EPYC, Intel Xeon).", "rev-vdW-DF2 and RPBE single points (146 atoms): 77 s on 8 vCPUs (AMD EPYC).", "HSE06 single point (146 atoms): 15 s on one H200.", "ωB97M-V single point (146 atoms): 20 s on one H200."]}